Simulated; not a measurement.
{"series": "A film of a tetragonal (P4mm) perovskite-type crystal (001), 17 cation planes thick, ending in BO₂, at the polar bulk's lattice, between Co-ended CoAl(001) electrodes", "what_changes": "the film", "about": "These values are gathered from the members' own records, and the series may have further members that aren't given here. A pair of members is compared in the methods that have both. The methods disagree on it if two put it in opposite orders, each by more than any stated margin, and it's otherwise too close to tell if one is within that margin. Signs are counted likewise. A percentage is null where the mean size is within the margin. Agreement between methods doesn't show that they're right.", "quantities": [{"quantity": "the electron barrier at the top electrode, with the polarisation pointing towards it, with HSE06's band edges, in eV", "methods_and_checks": ["Each is a shorted, periodic stack at 0 K, relaxed in r²SCAN+rVV10 in VASP from one domain, with interfaces that the learned potential PET-MAD proposed. The other methods are single points on that structure. The electrodes are strained onto the film, by amounts and in cells that can differ between members. An alloy is one ordered arrangement. A stack with an electrode of pure Fe, Co or Ni has collinear spin, and any other has no spin, even if it's magnetic. A barrier is the distance from the Fermi level to the film's band edge, extrapolated to its outermost cations along the straight line of the electrostatic potential at its middle's atoms, whose slope is the field. In a polar (001) fluorite that line is fitted with a tail from each face, which falls to 31% a plane, so its field is the one that the middle would have without the faces' distortions. The values with HSE06's edges are r²SCAN+rVV10's, moved by HSE06's shift of the edge in the film's bulk, so for one bulk their changes are r²SCAN+rVV10's own. These ideal interfaces miss our marks against measured ones, which are rough, oxidised and full of defects. Our 52 barriers with HSE06's edges are a mean of 0.6 eV (28%) off, counting three that we couldn't calculate as wholly wrong, and their changes between electrodes 0.47 eV (94%), with 71% of signs right. In GaN the Fermi level always came out too near the valence band, by up to 1.2 eV. In our own tests, HSE06 in the whole stack differed from its edges alone by a mean of 0.15 eV, and by up to 0.7 (25%). An electrode twice as thick moved two stacks' barriers by up to 0.07 eV (3%), and Quantum ESPRESSO matched VASP's PBEsol barriers to a mean of 0.01 eV (under 1%). Faces of nearly the same energy can have very different barriers, and the search can miss a lower one. Between HfO₂, Hf₀.₅Zr₀.₅O₂ and ZrO₂ on one electrode, beyond the usual shift between those films, 30% of the barriers differed by over 0.25 eV (14% of their mean), and the worst by 2.5 eV, which can reverse the change on switching. So such a difference may come from the face that was found, and not from the film or electrode."]}, {"quantity": "the electron barrier at the top electrode, with the polarisation pointing towards it, in eV", "methods_and_checks": ["Each is a shorted, periodic stack at 0 K, relaxed in r²SCAN+rVV10 in VASP from one domain, with interfaces that the learned potential PET-MAD proposed. The other methods are single points on that structure. The electrodes are strained onto the film, by amounts and in cells that can differ between members. An alloy is one ordered arrangement. A stack with an electrode of pure Fe, Co or Ni has collinear spin, and any other has no spin, even if it's magnetic. A barrier is the distance from the Fermi level to the film's band edge, extrapolated to its outermost cations along the straight line of the electrostatic potential at its middle's atoms, whose slope is the field. In a polar (001) fluorite that line is fitted with a tail from each face, which falls to 31% a plane, so its field is the one that the middle would have without the faces' distortions. These ideal interfaces miss our marks against measured ones, which are rough, oxidised and full of defects. Our 52 barriers with HSE06's edges are a mean of 0.6 eV (28%) off, counting three that we couldn't calculate as wholly wrong, and their changes between electrodes 0.47 eV (94%), with 71% of signs right. In GaN the Fermi level always came out too near the valence band, by up to 1.2 eV. In our own tests, HSE06 in the whole stack differed from its edges alone by a mean of 0.15 eV, and by up to 0.7 (25%). An electrode twice as thick moved two stacks' barriers by up to 0.07 eV (3%), and Quantum ESPRESSO matched VASP's PBEsol barriers to a mean of 0.01 eV (under 1%). Faces of nearly the same energy can have very different barriers, and the search can miss a lower one. Between HfO₂, Hf₀.₅Zr₀.₅O₂ and ZrO₂ on one electrode, beyond the usual shift between those films, 30% of the barriers differed by over 0.25 eV (14% of their mean), and the worst by 2.5 eV, which can reverse the change on switching. So such a difference may come from the face that was found, and not from the film or electrode."]}, {"quantity": "the electron barrier at the top electrode, with the polarisation pointing away from it, with HSE06's band edges, in eV", "methods_and_checks": ["Each is a shorted, periodic stack at 0 K, relaxed in r²SCAN+rVV10 in VASP from one domain, with interfaces that the learned potential PET-MAD proposed. The other methods are single points on that structure. The electrodes are strained onto the film, by amounts and in cells that can differ between members. An alloy is one ordered arrangement. A stack with an electrode of pure Fe, Co or Ni has collinear spin, and any other has no spin, even if it's magnetic. A barrier is the distance from the Fermi level to the film's band edge, extrapolated to its outermost cations along the straight line of the electrostatic potential at its middle's atoms, whose slope is the field. In a polar (001) fluorite that line is fitted with a tail from each face, which falls to 31% a plane, so its field is the one that the middle would have without the faces' distortions. The values with HSE06's edges are r²SCAN+rVV10's, moved by HSE06's shift of the edge in the film's bulk, so for one bulk their changes are r²SCAN+rVV10's own. These ideal interfaces miss our marks against measured ones, which are rough, oxidised and full of defects. Our 52 barriers with HSE06's edges are a mean of 0.6 eV (28%) off, counting three that we couldn't calculate as wholly wrong, and their changes between electrodes 0.47 eV (94%), with 71% of signs right. In GaN the Fermi level always came out too near the valence band, by up to 1.2 eV. In our own tests, HSE06 in the whole stack differed from its edges alone by a mean of 0.15 eV, and by up to 0.7 (25%). An electrode twice as thick moved two stacks' barriers by up to 0.07 eV (3%), and Quantum ESPRESSO matched VASP's PBEsol barriers to a mean of 0.01 eV (under 1%). Faces of nearly the same energy can have very different barriers, and the search can miss a lower one. Between HfO₂, Hf₀.₅Zr₀.₅O₂ and ZrO₂ on one electrode, beyond the usual shift between those films, 30% of the barriers differed by over 0.25 eV (14% of their mean), and the worst by 2.5 eV, which can reverse the change on switching. So such a difference may come from the face that was found, and not from the film or electrode."], "members": [{"member": "BaTiO₃", "note": "Its cell has 16 Å², with an electrode strained by up to 0%. ", "HSE06's edges on r²SCAN+rVV10's line-up": 0.93}, {"member": "KNbO₃", "note": "Its cell has 16 Å², with an electrode strained by up to 0%. It has doubts on the k-mesh. "}, {"member": "PbTiO₃", "note": "Its cell has 15 Å², with an electrode strained by up to 3%. It has doubts on the k-mesh. ", "HSE06's edges on r²SCAN+rVV10's line-up": 1.42}, {"member": "PbZr₀.₅Ti₀.₅O₃", "note": "Its cell has 32 Å², with an electrode strained by up to 0%. It has doubts on spin and carriers that may spill into the film in r²SCAN+rVV10.", "HSE06's edges on r²SCAN+rVV10's line-up": 1.75}]}, {"quantity": "the electron barrier at the top electrode, with the polarisation pointing away from it, in eV", "methods_and_checks": ["Each is a shorted, periodic stack at 0 K, relaxed in r²SCAN+rVV10 in VASP from one domain, with interfaces that the learned potential PET-MAD proposed. The other methods are single points on that structure. The electrodes are strained onto the film, by amounts and in cells that can differ between members. An alloy is one ordered arrangement. A stack with an electrode of pure Fe, Co or Ni has collinear spin, and any other has no spin, even if it's magnetic. A barrier is the distance from the Fermi level to the film's band edge, extrapolated to its outermost cations along the straight line of the electrostatic potential at its middle's atoms, whose slope is the field. In a polar (001) fluorite that line is fitted with a tail from each face, which falls to 31% a plane, so its field is the one that the middle would have without the faces' distortions. These ideal interfaces miss our marks against measured ones, which are rough, oxidised and full of defects. Our 52 barriers with HSE06's edges are a mean of 0.6 eV (28%) off, counting three that we couldn't calculate as wholly wrong, and their changes between electrodes 0.47 eV (94%), with 71% of signs right. In GaN the Fermi level always came out too near the valence band, by up to 1.2 eV. In our own tests, HSE06 in the whole stack differed from its edges alone by a mean of 0.15 eV, and by up to 0.7 (25%). An electrode twice as thick moved two stacks' barriers by up to 0.07 eV (3%), and Quantum ESPRESSO matched VASP's PBEsol barriers to a mean of 0.01 eV (under 1%). Faces of nearly the same energy can have very different barriers, and the search can miss a lower one. Between HfO₂, Hf₀.₅Zr₀.₅O₂ and ZrO₂ on one electrode, beyond the usual shift between those films, 30% of the barriers differed by over 0.25 eV (14% of their mean), and the worst by 2.5 eV, which can reverse the change on switching. So such a difference may come from the face that was found, and not from the film or electrode."], "members": [{"member": "BaTiO₃", "note": "Its cell has 16 Å², with an electrode strained by up to 0%. ", "r²SCAN+rVV10": 0.54, "PBEsol": 0.44, "LDA": 0.41, "RPBE": 0.46}, {"member": "KNbO₃", "note": "Its cell has 16 Å², with an electrode strained by up to 0%. It has doubts on the k-mesh. ", "r²SCAN+rVV10": 0.48, "PBEsol": 0.33, "LDA": 0.31, "RPBE": 0.37}, {"member": "PbTiO₃", "note": "Its cell has 15 Å², with an electrode strained by up to 3%. It has doubts on the k-mesh. ", "PBEsol": 0.68, "LDA": 0.64, "RPBE": 0.72}, {"member": "PbZr₀.₅Ti₀.₅O₃", "note": "Its cell has 32 Å², with an electrode strained by up to 0%. It has doubts on spin and carriers that may spill into the film in r²SCAN+rVV10.", "r²SCAN+rVV10": 1.44, "PBEsol": 1.15, "LDA": 1.1, "RPBE": 1.2}]}, {"quantity": "the upward polarisation in the film's middle, as a share of the bulk's at the same strain, after relaxing from the upward state", "methods_and_checks": ["Each is a shorted, periodic stack at 0 K, relaxed in r²SCAN+rVV10 in VASP from one domain, with interfaces that the learned potential PET-MAD proposed. The other methods are single points on that structure. The electrodes are strained onto the film, by amounts and in cells that can differ between members. An alloy is one ordered arrangement. A stack with an electrode of pure Fe, Co or Ni has collinear spin, and any other has no spin, even if it's magnetic. The barriers' changes on switching also miss our mark. Eight are a mean of 0.7 eV (130%) from measured ones, which is worse than guessing no change. SrRuO₃'s screening length on BaTiO₃ is 2.1 and 3.4 times two measured ones. An electrode twice as thick moved two stacks' changes by 0.05 eV (14 and 10%). Faces of nearly the same energy can have very different barriers, and the search can miss a lower one. Between HfO₂, Hf₀.₅Zr₀.₅O₂ and ZrO₂ on one electrode, beyond the usual shift between those films, 30% of the barriers differed by over 0.25 eV (14% of their mean), and the worst by 2.5 eV, which can reverse the change on switching. So such a difference may come from the face that was found, and not from the film or electrode."], "members": [{"member": "BaTiO₃", "note": "Its cell has 16 Å², with an electrode strained by up to 0%. "}, {"member": "KNbO₃", "note": "Its cell has 16 Å², with an electrode strained by up to 0%. It has doubts on the k-mesh. ", "r²SCAN+rVV10": 0.64}, {"member": "PbTiO₃", "note": "Its cell has 15 Å², with an electrode strained by up to 3%. It has doubts on the k-mesh. ", "r²SCAN+rVV10": 0.79}, {"member": "PbZr₀.₅Ti₀.₅O₃", "note": "Its cell has 32 Å², with an electrode strained by up to 0%. It has doubts on spin and carriers that may spill into the film in r²SCAN+rVV10."}]}, {"quantity": "the top electrode's electron barrier with the polarisation pointing away from it, less that with it pointing towards it, in eV", "methods_and_checks": ["Each is a shorted, periodic stack at 0 K, relaxed in r²SCAN+rVV10 in VASP from one domain, with interfaces that the learned potential PET-MAD proposed. The other methods are single points on that structure. The electrodes are strained onto the film, by amounts and in cells that can differ between members. An alloy is one ordered arrangement. A stack with an electrode of pure Fe, Co or Ni has collinear spin, and any other has no spin, even if it's magnetic. A barrier is the distance from the Fermi level to the film's band edge, extrapolated to its outermost cations along the straight line of the electrostatic potential at its middle's atoms, whose slope is the field. In a polar (001) fluorite that line is fitted with a tail from each face, which falls to 31% a plane, so its field is the one that the middle would have without the faces' distortions. A cubic electrode on a perovskite starts from one registry in both polarities, and otherwise each polarity has its own lowest interfaces. A change in their bonding can outweigh the imperfect screening, and reverse the sign. The barriers' changes on switching also miss our mark. Eight are a mean of 0.7 eV (130%) from measured ones, which is worse than guessing no change. SrRuO₃'s screening length on BaTiO₃ is 2.1 and 3.4 times two measured ones. An electrode twice as thick moved two stacks' changes by 0.05 eV (14 and 10%). Faces of nearly the same energy can have very different barriers, and the search can miss a lower one. Between HfO₂, Hf₀.₅Zr₀.₅O₂ and ZrO₂ on one electrode, beyond the usual shift between those films, 30% of the barriers differed by over 0.25 eV (14% of their mean), and the worst by 2.5 eV, which can reverse the change on switching. So such a difference may come from the face that was found, and not from the film or electrode."]}, {"quantity": "the top electrode's effective screening length, in Å", "methods_and_checks": ["Each is a shorted, periodic stack at 0 K, relaxed in r²SCAN+rVV10 in VASP from one domain, with interfaces that the learned potential PET-MAD proposed. The other methods are single points on that structure. The electrodes are strained onto the film, by amounts and in cells that can differ between members. An alloy is one ordered arrangement. A stack with an electrode of pure Fe, Co or Ni has collinear spin, and any other has no spin, even if it's magnetic. A barrier is the distance from the Fermi level to the film's band edge, extrapolated to its outermost cations along the straight line of the electrostatic potential at its middle's atoms, whose slope is the field. In a polar (001) fluorite that line is fitted with a tail from each face, which falls to 31% a plane, so its field is the one that the middle would have without the faces' distortions. The effective screening length is ε₀ times the barrier's change on switching, over the displacement field's. A cubic electrode on a perovskite starts from one registry in both polarities, and otherwise each polarity has its own lowest interfaces. A change in their bonding can outweigh the imperfect screening, and reverse the sign. The barriers' changes on switching also miss our mark. Eight are a mean of 0.7 eV (130%) from measured ones, which is worse than guessing no change. SrRuO₃'s screening length on BaTiO₃ is 2.1 and 3.4 times two measured ones. An electrode twice as thick moved two stacks' changes by 0.05 eV (14 and 10%). Faces of nearly the same energy can have very different barriers, and the search can miss a lower one. Between HfO₂, Hf₀.₅Zr₀.₅O₂ and ZrO₂ on one electrode, beyond the usual shift between those films, 30% of the barriers differed by over 0.25 eV (14% of their mean), and the worst by 2.5 eV, which can reverse the change on switching. So such a difference may come from the face that was found, and not from the film or electrode."]}, {"quantity": "the field along the polarisation, in MV/cm", "methods_and_checks": ["Each is a shorted, periodic stack at 0 K, relaxed in r²SCAN+rVV10 in VASP from one domain, with interfaces that the learned potential PET-MAD proposed. The other methods are single points on that structure. The electrodes are strained onto the film, by amounts and in cells that can differ between members. An alloy is one ordered arrangement. A stack with an electrode of pure Fe, Co or Ni has collinear spin, and any other has no spin, even if it's magnetic. A barrier is the distance from the Fermi level to the film's band edge, extrapolated to its outermost cations along the straight line of the electrostatic potential at its middle's atoms, whose slope is the field. In a polar (001) fluorite that line is fitted with a tail from each face, which falls to 31% a plane, so its field is the one that the middle would have without the faces' distortions. A cubic electrode on a perovskite starts from one registry in both polarities, and otherwise each polarity has its own lowest interfaces. A change in their bonding can outweigh the imperfect screening, and reverse the sign. The barriers' changes on switching also miss our mark. Eight are a mean of 0.7 eV (130%) from measured ones, which is worse than guessing no change. SrRuO₃'s screening length on BaTiO₃ is 2.1 and 3.4 times two measured ones. An electrode twice as thick moved two stacks' changes by 0.05 eV (14 and 10%). Faces of nearly the same energy can have very different barriers, and the search can miss a lower one. Between HfO₂, Hf₀.₅Zr₀.₅O₂ and ZrO₂ on one electrode, beyond the usual shift between those films, 30% of the barriers differed by over 0.25 eV (14% of their mean), and the worst by 2.5 eV, which can reverse the change on switching. So such a difference may come from the face that was found, and not from the film or electrode."]}]}